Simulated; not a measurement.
{"formula": "ZnP4O11", "space_group": "P2_1/c", "property": "band gap", "method": {"name": "HSE06, without phonons or spin–orbit coupling, but for the values that name the coupling", "program": "dft"}, "notes": ["Coordinates of k are in the reciprocal axes of the conventional cell."], "structure": {"cell": {"a": 5.328, "b": 22.305, "c": 7.438, "beta": 110.21}, "sites": [["Zn", "4e", 0.006, 0.114, 0.3694], ["P", "4e", 0.3058, 0.072, 0.8105], ["P", "4e", 0.321, 0.6784, 0.5544], ["P", "4e", 0.3884, 0.6953, 0.9685], ["P", "4e", 0.3996, 0.0356, 0.2062], ["O", "4e", 0.0703, 0.0756, 0.6371], ["O", "4e", 0.0845, 0.6551, 0.4036], ["O", "4e", 0.1763, 0.6839, 0.0494], ["O", "4e", 0.214, 0.0448, 0.3108], ["O", "4e", 0.229, 0.0455, 0.9789], ["O", "4e", 0.2506, 0.6939, 0.736], ["O", "4e", 0.3416, 0.5663, 0.2509], ["O", "4e", 0.3601, 0.1615, 0.4777], ["O", "4e", 0.4272, 0.1359, 0.881], ["O", "4e", 0.4462, 0.5367, 0.7027], ["O", "4e", 0.4621, 0.7339, 0.5013]], "relaxed_in": "r²SCAN", "starting_structure": "a measured one from the Crystallography Open Database"}, "values": {"band_gap_eV": 7.04, "gap_type": "indirect", "valence_top_at": "zone-boundary point k = (0, 0, 0.5)", "conduction_bottom_at": "Γ", "least_direct_gap_eV": 7.1, "least_direct_gap_at": "Γ", "band_gap_with_spin_orbit_eV": 7.03}, "ground_state": {"method": "r²SCAN", "program": "dft", "energy_above_hull_meV_per_atom": 0, "band_gap_eV": 5.78, "magnetic_order": "none"}, "notes_on_the_results": {"notes": ["The gap with spin–orbit coupling is HSE06's, less the 0.01 eV that the coupling takes from the gap in r²SCAN on this structure."], "on_the_method": {"known_error": "In our tests on 19 crystals other than halides to which it gave over 6 eV, HSE06 missed the measured gap, mostly an edge of absorption, by 0.65 eV on average, and was usually too narrow."}}, "run_times": {"this_property": ["HSE06 single point with band energies (64 atoms, 10 k-points, bands at 6 k-points): 68 s on 32 vCPUs (AMD EPYC).", "r²SCAN+SOC single point with band energies (64 atoms, 15 k-points, with a search for the band edges over many further k-points): 78 s on 16 vCPUs (AMD EPYC).", "Together these used 57 vCPU-minutes.", "Of these, the runs added for a study of the band edges with spin–orbit coupling (methods run: r²SCAN+SOC) used 21 vCPU-minutes.", "A calculation may also rest on runs that weren't added for it."]}}